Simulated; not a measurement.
{"title": "Diffusion of O through Mo₃Al, as an interstitial", "series": ["Light impurities in Mo₃Al, between the sites", "O in intermetallic compounds, between the sites"], "method": "Plane-wave PAW DFT in VASP 6.6.1, in a neutral periodic cell of the ideal crystal, of fixed size, with no spin–orbit coupling. The supercells have no spin, though PBEsol tested the guest's main structures for a moment. The learned potentials PET-MAD-S 1.6 and PET-OMAD-S 1.0 proposed structures and shaped the optimiser's steps, and give none of the values. r²SCAN relaxed them with quicker settings: a coarse 2×2×2 k-mesh, a smearing of 0.2 eV, a cutoff of 400 eV, and softer PAW datasets, some with fewer semicore shells. Those also gave the guest's force constants, by central differences with the host held still. Its final energies are single points at 500 eV, with the recommended or harder datasets, on a 4×4×4 mesh in the coarse mesh's density (Harris's energy), extrapolated from a smearing of 0.1 eV to none. For those each structure was given any symmetry that it had within 0.1 Å, and stretched to those datasets' lattice, which was relaxed at 800 eV. r²SCAN+rVV10, PBEsol and RPBE gave single points at those structures on the coarse mesh, stretched to each one's own lattice (for r²SCAN+rVV10 only to first order, by the pressure), and take r²SCAN's correction for the mesh and its force constants. Each relaxed its own gases and elements.", "search": "Between them the potentials found 14 forms and tried 132 paths. r²SCAN's runs on those that could matter numbered 12 for single points, 4 for relaxations and 2 for searches for saddles. Each new saddle that converged was followed down to its ends. Twenty random cases were searched again, harder and from another seed but with the same potentials. They gave no path that was over 0.02 eV (1%) lower. The guest may push out a host atom that stays near, but the crystal has no other defect. In a real film, grain boundaries are often much faster than the lattice.", "definitions": "A migration barrier is the highest saddle of the lowest path found on which the guest can travel without end in those directions, over its lowest form. Directions are on the conventional cell's three axes. The diffusivity is a lone interstitial's, from harmonic transition-state theory for each hop found, summed over the crystal's network of them. It counts only the guest's own vibrations, and leaves out the host's, tunnelling, recrossing, expansion, melting and changes of phase. The theory fails where a barrier is under a few kT, and an error of 0.1 eV is 0.75 decades at 400 °C. The activation energy and D₀ are those of the tangent to ln D against 1/kT. The permeability is the interstitials' steady flux times a film's thickness, with 1 bar of each named gas on one side and no guest on the other. It assumes a dilute solution, surfaces in equilibrium with the gases, and that no compound of the guest forms, so under a reactive gas it's only a coefficient, to be scaled down to the guest's real activity. A relaxation volume is the defect's swelling of the crystal at a fixed shape: the rise in the cell's pressure times its volume, over the bulk modulus for an even scaling of the perfect crystal. A free crystal's can differ much where the crystal is anisotropic or its atoms shift under pressure, and a small one even in sign. The strain energy is roughly what the even swelling would release, and hasn't been taken off.", "known_errors": "The main method was set against measurements of B, C, N or O in compounds: 1 of its activation energies was off by 8% (0.17 eV too high). That had too few cases for a verdict. Any other quantity here is unchecked. In tests, a still finer mesh moved barriers by up to 0.04 eV (3%) in eight cases, harder datasets at 600 eV by up to 0.01 eV (1%) in six, and a self-consistent density by as much in five. The fine mesh's own correction can be 0.2 eV (about 10%), so the path that the coarse one chose may not be quite the lowest. The cell's size wasn't tested. Relaxation volumes come from the coarse mesh, and were up to 12% off for five interstitials, and probably about 20% for copper's vacancy, though one doubtful test gave 50%. A hop that seemed to lie well under the highest had only one single point, which can miss its top.", "host": {"name": "Mo₃Al", "structure": "Cr₃Si type (A15)", "space_group": "Pm-3n (223)", "r²SCAN lattice constants, Å": [4.952, 4.952, 4.952], "r²SCAN bulk modulus, under a uniform stretch with no relaxation, GPa": 235, "supercell": "128 sites, about 14 Å or more from their images", "formation energy, eV per atom": {"r²SCAN": -0.26, "r²SCAN+rVV10": -0.25, "PBEsol": -0.24, "RPBE": -0.24}, "r²SCAN mean Bader charges, e": {"Mo": -0.4, "Al": 1.19}}, "traps": "In r²SCAN, the Al vacancy binds this guest by 1.71 eV. In r²SCAN, the Mo vacancy binds this guest by 2.18 eV. Such traps lower the effective diffusivity, but not the steady permeation by interstitials.", "values": {"migration barrier in all three dimensions, eV": {"static": {"r²SCAN": 0.48, "r²SCAN+rVV10": 0.47, "PBEsol": 0.36, "RPBE": 0.4}, "with zero-point energies": {"r²SCAN": 0.44, "r²SCAN+rVV10": 0.44, "PBEsol": 0.33, "RPBE": 0.37}}, "agreement": "r²SCAN, r²SCAN+rVV10, PBEsol and RPBE put the lowest static barrier from 0.36 to 0.48 eV, a spread of 25% of r²SCAN's value.", "diffusivity": {"log₁₀ D, with D in m²/s": {"100 °C": {"r²SCAN": -12.7, "r²SCAN+rVV10": -12.6, "PBEsol": -11.0, "RPBE": -11.7}, "400 °C": {"r²SCAN": -10.0, "r²SCAN+rVV10": -10.0, "PBEsol": -9.0, "RPBE": -9.3}, "800 °C": {"r²SCAN": -8.8, "r²SCAN+rVV10": -8.8, "PBEsol": -8.2, "RPBE": -8.4}}, "activation energy at 400 °C, eV": {"r²SCAN": 0.44, "r²SCAN+rVV10": 0.43, "PBEsol": 0.32, "RPBE": 0.37}, "log₁₀ D₀ at 400 °C, with D₀ in m²/s": {"r²SCAN": -6.7, "r²SCAN+rVV10": -6.7, "PBEsol": -6.6, "RPBE": -6.6}}, "log₁₀ of the permeability, in atoms m⁻¹ s⁻¹": {"under O₂": {"100 °C": {"r²SCAN": 12.0, "r²SCAN+rVV10": 13.0, "PBEsol": 13.6, "RPBE": 7.2}, "400 °C": {"r²SCAN": 14.7, "r²SCAN+rVV10": 15.3, "PBEsol": 15.6, "RPBE": 12.1}, "800 °C": {"r²SCAN": 16.1, "r²SCAN+rVV10": 16.4, "PBEsol": 16.6, "RPBE": 14.4}}, "under H₂O and H₂": {"100 °C": {"r²SCAN": -16.3, "r²SCAN+rVV10": -15.2, "PBEsol": -16.7, "RPBE": -19.6}, "400 °C": {"r²SCAN": 0.2, "r²SCAN+rVV10": 0.8, "PBEsol": 0.0, "RPBE": -1.6}, "800 °C": {"r²SCAN": 8.0, "r²SCAN+rVV10": 8.4, "PBEsol": 7.9, "RPBE": 6.9}}}}, "the lowest form, in r²SCAN": {"form": "The guest lies 1.42 Å from the nearest site, which is one of Al.", "guest's nearest atoms' distances, Å": {"Al": [1.72], "Mo": [1.97, 1.97, 1.98]}, "guest's Bader charge, e": -1.38, "guest's Bader volume, Å³": 8.6, "quanta of the guest's vibrations, meV": [63, 70, 90], "relaxation volume, Å³": 10.7, "strain energy of the fixed cell, eV": 0.04, "atoms around the guest (x y z from it, Å)": "Al -0.69 0.00 -1.58; Mo -0.55 -1.36 1.31; Mo -0.55 1.36 1.31; Mo 1.98 0.00 -0.10; Mo 0.69 2.54 -1.33; Mo 0.69 -2.54 -1.33; Mo -3.10 0.00 -0.05; Mo 1.95 0.00 2.45; Mo 1.95 0.00 -2.56; Mo -1.79 -2.50 -1.31; Mo -1.79 2.50 -1.31; Al 1.94 -2.50 1.18; Al 1.94 2.50 1.18"}, "the highest saddle for travel in all three dimensions, in r²SCAN": {"on a hop in which": "the guest moves 1.27 Å", "form": "The guest lies 1.58 Å from the nearest site, which is one of Mo.", "guest's nearest atoms' distances, Å": {"Mo": [1.93, 1.96, 1.96, 2.33], "Al": [2.08]}, "guest's Bader charge, e": -1.32, "guest's Bader volume, Å³": 8.5, "quanta of the guest's vibrations across the path, meV": [60, 98], "relaxation volume, Å³": 10.9, "strain energy of the fixed cell, eV": 0.05, "atoms around the guest (x y z from it, Å)": "Mo -0.72 0.00 1.79; Mo 0.77 1.33 -1.21; Mo 0.77 -1.33 -1.21; Al -1.83 0.00 -0.99; Mo 1.84 0.00 1.43; Al 0.63 2.51 1.46; Al 0.63 -2.51 1.46; Mo -1.87 2.52 0.24; Mo -1.87 -2.52 0.24; Al 3.16 0.00 -1.04; Mo -3.12 0.00 1.50"}, "path": {"about": "These hops can be repeated without end, with any steps between forms that differ by under 0.35 Å, which are taken to have no barrier and aren't listed. Energies here are r²SCAN's with the quicker settings, which can be 0.1 eV or more off, over form A, which is the lowest. A form with no energy wasn't fully relaxed in DFT, and its shape may be a learned potential's.", "forms": {"A": {"energy, eV": 0.0, "form": "The guest lies 1.42 Å from the nearest site, which is one of Al.", "guest's nearest atoms' distances, Å": {"Al": [1.72], "Mo": [1.97, 1.97, 1.98]}}, "B": {"energy, eV": 0.09, "form": "The guest lies 1.41 Å from the nearest site, which is one of Al.", "guest's nearest atoms' distances, Å": {"Al": [1.74], "Mo": [1.98, 1.99]}}, "C": {"energy, eV": null, "form": "The guest lies 1.69 Å from the nearest site, which is one of Mo.", "guest's nearest atoms' distances, Å": {"Mo": [1.93, 1.93, 1.97, 1.97]}}}, "hops": [{"from": "B", "to": "A", "top, eV": null, "note": "No saddle was shown to join these forms. The path is a learned potential's or a straight one, which DFT checked only by single points."}, {"from": "A", "to": "C", "in which": "the guest moves 1.27 Å", "top, eV": 0.48}, {"from": "C", "to": "A", "in which": "the guest moves 1.27 Å", "top, eV": 0.48}]}, "run_times": ["a perfect crystal, relaxed in r²SCAN in VASP, 4 runs (1 to 8 atoms): 50 to 393 s each on 32 vCPUs (AMD EPYC, Intel Xeon).", "a perfect crystal, relaxed in PBEsol in VASP, 3 runs (1 to 8 atoms): 27 to 182 s each on 32 vCPUs (AMD EPYC).", "a perfect crystal, relaxed in RPBE in VASP, 3 runs (1 to 8 atoms): 27 to 259 s each on 32 vCPUs (AMD EPYC, Intel Xeon).", "a perfect crystal, relaxed in r²SCAN+rVV10 in VASP, 3 runs (1 to 8 atoms): 50 to 359 s each on 32 vCPUs (AMD EPYC, Intel Xeon).", "a reference gas, relaxed in r²SCAN in VASP, with its vibrations, 3 runs (2 to 3 atoms): 197 to 478 s each on 16 vCPUs (AMD EPYC).", "a reference gas, relaxed in PBEsol in VASP, with its vibrations, 3 runs (2 to 3 atoms): 195 to 297 s each on 16 vCPUs (AMD EPYC, Intel Xeon).", "a reference gas, relaxed in RPBE in VASP, with its vibrations, 3 runs (2 to 3 atoms): 90 to 297 s each on 16 vCPUs (AMD EPYC, Intel Xeon).", "a reference gas, relaxed in r²SCAN+rVV10 in VASP, with its vibrations, 3 runs (2 to 3 atoms): 550 to 1,077 s each on 16 vCPUs (AMD EPYC).", "single points in r²SCAN and r²SCAN+rVV10 in VASP, with Bader charges by critic2, and r²SCAN's levels on the fine mesh, 5 runs (128 to 129 atoms): 4,855 to 11,405 s each on 32 vCPUs (AMD EPYC, Intel Xeon).", "a PBEsol single point in VASP, on the coarse mesh, 5 runs (128 to 129 atoms): 1,484 to 1,880 s each on 16 vCPUs (AMD EPYC, Intel Xeon).", "a RPBE single point in VASP, on the coarse mesh, 5 runs (128 to 129 atoms): 1,434 to 2,836 s each on 16 vCPUs (AMD EPYC, Intel Xeon).", "a search for forms and paths with the learned potential PET-MAD-S 1.6, which only proposes structures (129 atoms): 2,756 s on 8 vCPUs (AMD EPYC).", "a search for forms and paths with the learned potential PET-OMAD-S 1.0, which only proposes structures (129 atoms): 1,259 s on 8 vCPUs (AMD EPYC).", "the choice of the next runs, with any further paths from the learned potential PET-MAD-S 1.6, 4 runs: 2 to 3 s each on 4 vCPUs (AMD EPYC, Intel Xeon).", "a r²SCAN single point in VASP, to screen a proposed structure, 12 runs (129 atoms): 1,513 to 3,835 s each on 16 vCPUs (AMD EPYC, Intel Xeon).", "a r²SCAN relaxation in VASP, with the guest's force constants, 4 runs (129 atoms): 7,526 to 15,416 s each on 32 vCPUs (AMD EPYC).", "a r²SCAN search for a saddle in VASP, with the guest's force constants and a descent to its ends, 2 runs (129 atoms): 7,785 to 11,306 s each on 32 vCPUs (AMD EPYC, Intel Xeon).", "PBEsol single points in VASP, with and without spin, 2 runs (129 atoms): 3,738 to 4,147 s each on 16 vCPUs (AMD EPYC)."]}